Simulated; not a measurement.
{"formula": "BaMnRhAs2", "space_group": "I-4m2", "property": "magnetocrystalline anisotropy and orbital moments", "method": {"name": "r²SCAN with spin–orbit coupling, in the projected form, by second variation, summed by tetrahedra", "program": "dft", "known_error": "On 20 ferromagnetic metals in our tests, given their measured structures and orders, it had the measured easy direction for 16 and the anisotropy constant within a factor of two for 10, but another order can reverse its sign. r²SCAN has no unique form for spins that can tilt. On 60 random magnets with small cells, in the DFT code but with smearing, older PAW data and coarser k-meshes, the spin–orbit part in its multicollinear form, which we trust less, differed from the projected form's by a median of 21%, and had the other sign for 6. In the projected form, second variation came within 10% of self-consistent runs for 56 of the 58 of those that had both."}, "notes": ["In the calculated order, spins are opposed in half of the Mn–Mn pairs at 4.10 Å and in all at 5.80 Å. The real crystal's pattern can be another.", "The anisotropy is for 0 K, and includes the dipolar energy. We haven't tested the orbital moments against measurements.", "The remaining notes are on the crystal's structure and ground state.", "r²SCAN can give a metal moments that are too large, or that the real one lacks, and can choose the wrong order."], "caution": "The crystal's structure or ground state is in some doubt; see the notes after the results.", "structure": {"cell": {"a": 4.103, "c": 12.96}, "sites": [["Ba", "2a", 0, 0, 0], ["Mn", "2c", 0, 0.5, 0.25], ["Rh", "2d", 0, 0.5, 0.75], ["As", "4e", 0, 0, 0.3577]], "relaxed_in": "r²SCAN", "starting_structure": "a calculated one from the Open Quantum Materials Database"}, "values": {"anisotropy_constant_MJ_per_m3": 0.43, "anisotropy_energy_meV_per_magnetic_atom": 0.29, "easy_axis": "[−0.30 0 1]", "hard_axis": "[1 0 0.03]", "direction_is_clear_of_the_k_point_error": true, "orbital_moments_μB": {"spins along [−0.30 0 1]": {"Mn": 0.009, "As": 0.002}, "spins along b": {"Mn": 0.02, "As": 0.006}}}, "ground_state": {"method": "r²SCAN", "program": "dft", "energy_above_hull_meV_per_atom": 79, "magnetic_order": "antiferromagnetic"}, "notes_on_the_results": {"notes": ["Spin–orbit coupling is added to the collinear state by second variation. In r²SCAN the spin moments within atomic spheres are Mn ±3.57; As ±0.09 and 0.00 μB.", "The easiest direction is [−0.30 0 1]. Spins along b cost 0.293 meV per magnetic atom more, and along [1 0 0.03], the hardest, 0.553. The barrier between the first two is K = 0.43 MJ/m³, to within about 0.03 from the k-points and how they are summed. The order has less symmetry than the crystal, and this is for the domain whose spins are reversed by the shortest step along a and kept by that along b.", "In meV per magnetic atom, the energy along b less that along [−0.30 0 1] is made of +0.292 from spin–orbit coupling in second variation with smearing, +0.019 from removing the smearing and −0.019 from the dipolar fields between the atoms (without a sample's shape). Half the change in each element's spin–orbit energy is Ba +0.043, Mn +0.350, Rh −0.204, As +0.113. That splits what two elements cause together equally between them, and would add up to the first part if second order were exact.", "Orbital moments are means over a site's atoms, projected on orthogonalised (Löwdin) atomic orbitals, in second variation, and positive where parallel to the atom's spin.", "The dipolar part is summed over the spin density of the run without spin–orbit coupling. It leaves out each atom's field on itself, taking an atom to be all the points that lie nearest to it. With touching spheres as the atoms, it would be −0.017 meV per magnetic atom, in place of −0.019.", "In its projected form, r²SCAN sees the spin density only along the direction that is being tested, so a tilt of the spins away from that direction has no exchange field.", "The finest k-mesh has 1,800 points. The directions' energies are summed on it by tetrahedra, which have no smearing but converge more slowly with the k-mesh. The density, the spin and orbital moments and the elements' shares have a Gaussian smearing of 0.1 eV. The PAW data and the cutoff, of 528 eV, are the defaults of the DFT code.", "The remaining notes are on the crystal's structure and ground state.", "In its magnetic order, a distortion strains the crystal by up to 0.4% and shifts atoms by up to 0.02 Å, which is averaged out in the structure that is given."]}, "run_times": {"this_property": ["r²SCAN single point (10 atoms, 225 k-points, spin-polarised): 27 s on 8 vCPUs (Intel Xeon).", "NumPy and SciPy, dipolar sum over the spin density: 3 s on 8 vCPUs (Intel Xeon).", "r²SCAN single point with force-theorem magnetic anisotropy, continued from the converged state (10 atoms, 225 k-points, 1,800-point k-mesh for the non-self-consistent bands, spin-polarised): 7.7 min on 8 vCPUs (Intel Xeon).", "Together these used 65 vCPU-minutes."]}}